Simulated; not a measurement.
{"formula": "C", "space_group": "P6_3/mmc", "property": "electric field gradients and quadrupole couplings", "method": {"name": "r²SCAN+rVV10", "program": "dft", "known_error": "In our tests on 74 crystals, 83 quadrupole couplings of various elements lay typically 10% from the measured ones, and within 25% four times in five, though small ones can be far off."}, "notes": ["The gradients are for atoms at rest. Vzz is the tensor's principal value of largest size. A site's number counts its element's sites in the structure's order.", "The remaining notes are on the crystal's structure and ground state.", "A crystal with this formula and space group has been made, but this one began from another, predicted structure, and needn't have the same arrangement of atoms."], "caution": "The crystal's structure or ground state is in some doubt; see the notes after the results.", "structure": {"cell": {"a": 2.455, "c": 20.453}, "sites": [["C", "2b", 0, 0, 0.25], ["C", "2c", "1/3", "2/3", 0.25], ["C", "4f", "1/3", "2/3", 0.0867], ["C", "4f", "1/3", "2/3", 0.5867]], "relaxed_in": "r²SCAN+rVV10", "starting_structure": "a calculated one from the Alexandria database"}, "values": {"sites": {"C1": {"Vzz_1e21_V_per_m2": 2.39, "asymmetry": 0.0, "Vzz_axis": "along c"}, "C2": {"Vzz_1e21_V_per_m2": 2.62, "asymmetry": 0.0, "Vzz_axis": "along c"}, "C3": {"Vzz_1e21_V_per_m2": 2.56, "asymmetry": 0.0, "Vzz_axis": "along c"}, "C4": {"Vzz_1e21_V_per_m2": 2.44, "asymmetry": 0.0, "Vzz_axis": "along c"}}}, "ground_state": {"method": "r²SCAN+rVV10", "program": "dft", "energy_above_hull_meV_per_atom": 4, "magnetic_order": "none"}, "notes_on_the_results": {"notes": ["By Löwdin's projections, C2's p orbital along the axis of Vzz holds 0.98 electrons, and the two across it 1.03 each on average; C3's p orbital along the axis of Vzz holds 0.99 electrons, and the two across it 1.03 each on average; C4's p orbital along the axis of Vzz holds 1.00 electrons, and the two across it 1.03 each on average. These counts move charge from anions to cations, so they compare only between sites with like neighbours, and to about 0.03 electron. In our tests an imbalance of under 0.2 electron followed the gradient poorly.", "The remaining notes are on the crystal's structure and ground state.", "The crystal's relaxation moved far from the starting structure.", "The ground state's bands, in r²SCAN+rVV10, touch or overlap only slightly, and that functional can close a real gap.", "r²SCAN+rVV10 puts another form of this element lower, and its energy above the hull is measured from that."]}, "run_times": {"this_property": ["r²SCAN+rVV10 single point with electric field gradients (12 atoms, 1,200 k-points): 8 s on 4 vCPUs (AMD EPYC).", "r²SCAN+rVV10 single point (12 atoms, 1,200 k-points): 11 s on 4 vCPUs (AMD EPYC).", "Together these used 76 vCPU-seconds."]}}